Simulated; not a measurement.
{"formula": "AgPdF4", "space_group": "P2_1/c", "property": "band gap and magnetic moments under pressure", "method": {"name": "r²SCAN, from cells of slightly less and more volume with the shape and atoms relaxed, at 0 K", "program": "dft", "known_error": "In our tests of r²SCAN on nine mostly stiff crystals without moments, the gap's dE/d ln V was on average 1.0 eV from the measured one and its dE/dP 7 meV per GPa, though a soft crystal's error per GPa can be many times that, and those tests say nothing of a magnet's slopes."}, "notes": ["The remaining notes are on the crystal's structure and ground state.", "r²SCAN can choose the wrong magnetic order, or give one to a crystal that really has none."], "caution": "Some of these results are doubtful; see the notes after them.", "structure": {"cell": {"a": 5.603, "b": 5.317, "c": 5.481, "beta": 97.32}, "sites": [["Ag", "2a", 0, 0, 0], ["Pd", "2d", 0.5, 0, 0.5], ["F", "4e", 0.1868, 0.1507, 0.3917], ["F", "4e", 0.3689, 0.8068, 0.8085]], "relaxed_in": "r²SCAN", "starting_structure": "a calculated one from the Alexandria database"}, "values": {"gap_slope_with_pressure_meV_per_GPa": -14.8, "gap_slope_with_log_volume_eV": 0.81, "least_direct_gap_slope_with_log_volume_eV": 0.81, "log_moment_slope_with_log_volume": -0.45, "hydrostatic_bulk_modulus_GPa": 54.4}, "ground_state": {"method": "r²SCAN", "program": "dft", "energy_above_hull_meV_per_atom": 11, "band_gap_eV": 0.28, "magnetic_order": "antiferromagnetic"}, "notes_on_the_results": {"notes": ["With 1% less and more volume (steps of 0.01 in ln V), and the shape and atoms relaxed, in the same magnetic order, the pressure changes by +0.58 and −0.51 GPa, which is a bulk modulus of 54.4 GPa. Each 1% of volume changes a by 0.49%, b by 0.01% and c by 0.62%, and the angles too.", "The r²SCAN gap changes by −7 meV when squeezed and by +9 meV when stretched, so dE/d ln V is 0.81 eV and dE/dP is −14.8 meV per GPa.", "The gap stays direct, so the least direct gap has nearly the same slope.", "The integral of the spin density's size, which is 0.15 μB per atom, changes by +0.42% when squeezed and by −0.49% when stretched, so d ln m/d ln V is −0.45.", "A slope of under 1 eV in the volume is within the method's error, so even its sign is unsure.", "The remaining notes are on the crystal's structure and ground state.", "The crystal's relaxation moved far from the starting structure.", "Started from a learned potential's guess instead, DFT relaxes the crystal into another form, with space group P2_1/c and 13.39 Å³ per atom, which is 6 meV per atom lower, and which the energy above the hull doesn't count.", "Without a U, the gap in r²SCAN of a compound with moments on an open d shell can be several times too narrow."]}, "run_times": {"this_property": ["r²SCAN relaxation in a fixed cell, 9 runs (24 atoms, 147 k-points, spin-polarised): from 34 s (1 step) to 88 s (5 steps) on 16 vCPUs (AMD EPYC), summing to 8.8 min.", "r²SCAN single point with band energies, 3 runs (24 atoms, 147 k-points, spin-polarised): from 54 s to 70 s (both of those: bands at 132 k-points) on 16 vCPUs (AMD EPYC), summing to 3.1 min.", "Together these used 3.2 vCPU-hours."]}}